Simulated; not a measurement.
{"formula": "Rb2TlInSe4", "space_group": "I-4", "property": "spin–orbit splittings at the band edges", "method": {"name": "r²SCAN with spin–orbit coupling", "program": "dft", "known_error": "In our tests on 11 semiconductors with no atom heavier than tellurium, r²SCAN's split-off energies were typically 5% under the measured ones (in Carrier and Wei, arXiv:cond-mat/0403409), while its gaps are usually too narrow, and its spin splittings have had only one test against measurement (Sakano et al., arXiv:1205.3005)."}, "notes": ["The bands, and so the gap, were made self-consistent with spin–orbit coupling, with no atom moved.", "Coordinates of k are in the reciprocal axes of the conventional cell.", "The remaining notes are on the crystal's structure and ground state.", "The gap in r²SCAN+rVV10 is typically 20 to 30% too narrow, by our tests."], "values": {"r²SCAN_gap_without_the_coupling_eV": 1.23, "r²SCAN_gap_with_the_coupling_eV": 1.21, "valence_top_at": "near k = (0.02, 0, 0)", "conduction_bottom_at": "Γ", "valence_spin_splitting_meV": 5, "valence_spin_splitting_coefficient_α_eV_Å": 0.14, "conduction_spin_splitting_meV": 0, "conduction_spin_splitting_coefficient_α_eV_Å": "under 0.05"}, "structure": {"cell": {"a": 7.829, "c": 8.754}, "sites": [["Rb", "2a", 0, 0, 0], ["Rb", "2c", 0, 0.5, 0.25], ["Tl", "2b", 0, 0, 0.5], ["In", "2d", 0, 0.5, 0.75], ["Se", "8g", 0.1737, 0.2551, 0.627]], "relaxed_in": "r²SCAN+rVV10", "starting_structure": "a calculated one from the Alexandria database"}, "ground_state": {"method": "r²SCAN+rVV10", "program": "dft", "energy_above_hull_meV_per_atom": 53, "magnetic_order": "none"}, "notes_on_the_results": {"notes": ["Without the coupling, neither edge is a threefold level that lies clear of the other bands, so no split-off energy is given.", "Spins at the valence edge: the band's two branches lie 4.8 meV apart. The edge lies 0.017 Å⁻¹ from Γ, where time reversal makes them meet, and 1.2 meV higher than the band there. Near Γ they part by 2αk, with a linear coefficient α of 0.14 eV Å across [0 0 1] and next to nothing along it. The spins turn the opposite way to k as k goes round the point, in Dresselhaus's pattern. Their component along any one axis makes up at most 50% of their squared length, with each direction of k weighted by its splitting squared. Rashba's pattern makes up 0% of the spins' squared length, with the same weights.", "Spins at the conduction edge: the band's two branches lie within 1 meV of each other. Near Γ they have no splitting that is linear in k, or one with a coefficient under 0.05 eV Å. The fit gives about 0.045, which is too small to be resolved here."]}, "run_times": {"this_property": ["r²SCAN single point, 2 runs (8 atoms): 14 s (32 k-points) and 16 s (192 k-points) on 4 vCPUs (Intel Xeon).", "r²SCAN single point with band energies, 2 runs (8 atoms, 32 k-points): 10 s (bands at 3 k-points) and 12 s (bands at 44 k-points) on 4 vCPUs (Intel Xeon).", "r²SCAN+SOC single point with band energies (8 atoms, 32 k-points, with a search for the band edges over many further k-points): 29 s on 16 vCPUs (Intel Xeon).", "Together these used 11 vCPU-minutes."]}}